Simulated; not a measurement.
{"formula": "YSc2MgPd4", "space_group": "R-3m", "property": "optical response and colour of a metal", "method": {"name": "r²SCAN", "program": "dft", "known_error": "In our tests on 21 metals, its reflectance near 633 nm missed the measured one by 4 percentage points in the median, but by 19 to 28 in copper, TiN and AuAl₂, and in an earlier test by 38 in VN."}, "notes": ["The spectrum is that of independent particles, without local fields or spin–orbit coupling. The free electrons' damping isn't calculated, but taken as 0.1 eV. The transitions between bands are smeared by 0.1 eV, and their lifetimes, which would smooth peaks and dips, are left out.", "A reflectance is a flat surface's at normal incidence, and the colour is that of its mirror reflection in daylight. They and ε are means over polarisations. The film is free-standing and has that mean ε, and the sunlight is AM1.5G. The sphere is far smaller than the wavelength, and a value for a range is a mean over photon energy.", "The lowest plasmon is taken as the first energy at which ε₁ rises through zero with an ε₂ under 2, or under 5 if that zero is sharp. The strongest peak of energy loss can lie far higher. Over 8 eV ε₁ often grazes zero, so the plasmon can be many eV wide, and another zero could have counted. Its energy hasn't been tested against measurement."], "structure": {"cell": {"a": 4.682, "c": 23.155}, "sites": [["Y", "3a", 0, 0, 0], ["Sc", "6c", 0, 0, 0.2436], ["Mg", "3b", 0, 0, 0.5], ["Pd", "6c", 0, 0, 0.1249], ["Pd", "6c", 0, 0, 0.3803]], "relaxed_in": "r²SCAN", "starting_structure": "a calculated one from the Alexandria database"}, "values": {"unscreened_plasma_energy_of_free_electrons_eV": 5.41, "polarisation_of_plasmon_and_onset": "none, as they are those of the mean ε", "lowest_plasmon_eV": 10.94, "interband_onset_eV": null, "reflectance_percent": {"450 nm": 36, "550 nm": 42, "633 nm": 57, "650 nm": 61}, "permittivity_at_633_nm": {"ε1": -5.2, "ε2": 6.3}, "interband_ε2": {"0.5 eV": 72, "0.75 eV": 42, "1 eV": 18, "1.25 eV": 13, "1.5 eV": 8.3, "2 eV": 6.0, "3 eV": 5.7, "5 eV": 11}, "plasmonic_quality_−ε1/ε2_at_633_nm": 0.82, "colour_CIELAB": {"L*": 73, "a*": 5, "b*": 11, "C*": 12}, "sunlight_absorbed_by_an_opaque_piece_percent": 35, "daylight_through_a_10_nm_film_percent": 50, "width_of_hyperbolic_range_eV": 0.0, "absorption_of_a_small_sphere_in_water_um2_per_um3": {"400 to 700 nm": 32, "700 to 1350 nm": 5.3}, "mean_interband_ε2_from_800_to_2500_nm": 26}, "ground_state": {"method": "r²SCAN", "program": "dft", "energy_above_hull_meV_per_atom": 37, "magnetic_order": "none"}, "notes_on_the_results": {"notes": ["The free electrons' plasma energy is 5.41 eV (5.4 across c and 5.5 along c). The mean ε₁ first rises through zero at 2.81 eV, but with an ε₂ of 6.0 that is too damped to count as a plasmon. The lowest zero that is sharp, or has little loss, is the plasmon at 10.94 eV.", "Up to 8 eV, the mean ε₂ of the transitions between bands has local peaks of 7.6 at 2.4 eV and 11 at 4.9 eV. It is already over 1 at 0.3 eV, the lowest energy that is looked at, so no onset is given. A clear window, in which it stays under 1 just above the plasmon, is looked for only where the plasmon lies under 5 eV.", "At 633 nm, depending on the polarisation, it reflects 55% across c and 63% along c, a contrast of 9 points by the unrounded values.", "Between 0.5 and 5 eV, a small sphere of it in water absorbs with its most prominent peak at 2.74 eV, where its cross-section for each volume is 37 μm² per μm³ and ε is −1.6 + 6.6i for the polarisation that absorbs most. By 5 eV that cross-section has risen further, to 46. The sphere's plasmon needs ε₁ near −3.5 and a small ε₂.", "From 2.73 eV to 2.96 eV, ε₁ is negative for one polarisation and positive for another. But to count as hyperbolic it has to be larger in size than ε₂ in both, and no such range is 0.05 eV wide. Within that stretch it comes nearest at 2.85 eV, where ε is 0.96 + 5.9i across c and −1.0 + 5.9i along c."]}, "run_times": {"this_property": ["r²SCAN single point with independent-particle optics (8 atoms, 500 k-points, 138 bands, k·p interpolation between the k-points): 90 s on 4 vCPUs (Intel Xeon)."]}}